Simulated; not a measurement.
{"formula": "LiTl4Ni4O12", "space_group": "P1", "property": "relaxed structure and formation energy", "method": {"name": "r²SCAN+U (U = 2.4 eV on Ni)", "program": "our DFT code", "known_error": "On oxides and halides with a U in our tests, it missed measured formation enthalpies by 0.03 eV per atom and volumes by 1% on average. Its competing phases and elements may have used any of our builds. Put on one zero, their energies agreed within 0.13 meV per atom in nine of ten, but about one magnetic run in fifty ended in another state."}, "notes": ["A learned potential took the relaxation's first steps, and DFT finished it. No distortion of lower symmetry was looked for, except any that an order of spins or orbitals brings, so the crystal may be unstable against one.", "The values with spin–orbit coupling rest on a further run, with no atom moved and the spins started along c. All the others leave it out. In our tests on six compounds, our DFT code and VASP differed by 0.01 eV per atom on average in the coupling's effect on the formation energy.", "The hull is built from a list of measured and predicted phases of these elements, in the same method. Most of those were relaxed by a learned potential and then loosely by DFT, which in a few left the potential's cell as it was.", "The energies of the metals with a U, and of O₂, F₂ and Cl₂, each have a shift that is fitted to measured formation enthalpies.", "A label such as Tl1 counts that element's sites, in the structure's order.", "The formation energy is relative to bcc Li, hcp Tl, Ni's fitted energy and O₂'s fitted energy.", "In our tests on oxides of divalent Mn or Ni, the gap in r²SCAN with a U was mostly too narrow, by up to 1.8 eV.", "r²SCAN+U can choose the wrong magnetic order, or give one to a crystal that really has none."], "caution": "Some of these results are doubtful; see the notes after them.", "values": {"formation_energy_eV_per_atom": -0.935, "energy_above_hull_meV_per_atom": 128, "band_gap_eV": 0.21, "gap_is_direct": false, "least_direct_gap_eV": 0.45, "density_g_per_cm3": 9.17, "volume_Å3_per_atom": 10.79, "magnetic_order": "ferromagnetic", "kind_of_order_is_decided_in_this_method": true, "net_moment_μB_per_formula_unit": 5.0, "formation_energy_with_spin_orbit_eV_per_atom": -0.917, "band_gap_with_spin_orbit_eV": 0.21, "dimensions_of_bonding": 3, "is_polar": true, "nearest_neighbours_Å": {"Li–O": 1.78, "Ni–O": 1.89, "Tl–O": 2.19}, "neighbours": {"Li": "5 O (4 at 1.78 to 1.93 and 1 at 2.61 Å), 2 Ni at 2.23 and 2.38 Å and 1 Tl at 2.37 Å", "Tl1 and Tl3": "7 O at 2.22 to 2.65 Å [1 more O at 2.98 to 3.06 Å]", "Tl2": "7 O at 2.19 to 2.46 Å and 1 Li at 2.37 Å", "Tl4": "8 O at 2.20 to 2.81 Å [1 more O at 3.20 Å]", "Ni1, Ni2 and Ni3": "6 O at 1.89 to 2.28 Å [NiO₆ octahedron, uneven bonds, angles 82 to 98°]", "Ni4": "6 O at 2.02 to 2.12 Å [NiO₆ octahedron, angles 86 to 97°]", "O1": "2 Ni at 1.93 and 2.28 Å, 2 Tl at 2.23 Å and 1 Li at 2.61 Å", "O2, O7 and O10": "2 Ni at 1.90 to 2.12 Å and 2 Tl at 2.20 to 2.39 Å", "O3": "1 Li at 1.81 Å, 2 Ni at 1.89 and 2.25 Å and 2 Tl at 2.39 and 2.43 Å", "O4": "2 Ni at 1.92 and 2.04 Å and 3 Tl (1 at 2.19, 1 at 2.54 and 1 at 2.58 Å)", "O5 and O6": "2 Ni at 1.89 to 2.09 Å and 3 Tl (2 at 2.22 to 2.40 and 1 at 2.77 to 2.81 Å)", "O8 and O11": "1 Li at 1.89 to 1.93 Å, 2 Ni at 1.92 to 2.12 Å and 2 Tl at 2.26 to 2.51 Å", "O9": "1 Li at 1.78 Å, 2 Ni at 1.94 and 2.21 Å and 3 Tl (1 at 2.24, 1 at 2.60 and 1 at 2.65 Å)", "O12": "2 Ni at 1.93 and 2.05 Å and 3 Tl (1 at 2.25, 1 at 2.46 and 1 at 2.49 Å)"}, "shortest_distances_of_other_pairs_Å": {"Tl–Ni": 2.93, "Tl–Tl": 3.47, "Ni–Ni": 3.62}, "lowest_mixture_of_other_formulas": [{"formula": "Tl2O3", "space_group": "Ia-3", "share_of_atoms": 0.476, "formation_energy_eV_per_atom": -0.872, "structure_is_from": "the Materials Project"}, {"formula": "Ni7O8", "space_group": "Fm-3m", "share_of_atoms": 0.26, "formation_energy_eV_per_atom": -1.166, "structure_is_from": "our own calculations"}, {"formula": "LiNi2O4", "space_group": "P4_332", "share_of_atoms": 0.212, "formation_energy_eV_per_atom": -1.234, "structure_is_from": "the Materials Project"}, {"formula": "Li2NiO3", "space_group": "C2/m", "share_of_atoms": 0.052, "formation_energy_eV_per_atom": -1.604, "structure_is_from": "the Materials Project"}], "energy_above_that_mixture_meV_per_atom": 128}, "structure": {"cell": {"a": 5.285, "b": 5.483, "c": 7.829, "alpha": 87.92, "beta": 87.5, "gamma": 89.52}, "sites": [["Li", "1a", -0.0012, -0.0074, 0.0016], ["Tl", "1a", 0.1255, 0.0584, 0.6694], ["Tl", "1a", 0.179, 0.2027, 0.2258], ["Tl", "1a", 0.6113, 0.6759, 0.1749], ["Tl", "1a", 0.6559, 0.5581, 0.684], ["Ni", "1a", 0.1295, 0.5914, 0.9321], ["Ni", "1a", 0.1438, 0.6268, 0.443], ["Ni", "1a", 0.613, 0.1199, 0.9326], ["Ni", "1a", 0.6498, 0.1182, 0.4358], ["O", "1a", 0.0202, 0.5739, 0.1708], ["O", "1a", 0.2506, 0.6568, 0.6996], ["O", "1a", 0.3341, 0.9263, 0.009], ["O", "1a", 0.3371, 0.9167, 0.3922], ["O", "1a", 0.4199, 0.4162, 0.0009], ["O", "1a", 0.4419, 0.4353, 0.3829], ["O", "1a", 0.5262, 0.1629, 0.6925], ["O", "1a", 0.7533, 0.0686, 0.1743], ["O", "1a", 0.8324, 0.7841, 0.8794], ["O", "1a", 0.8565, 0.8218, 0.5033], ["O", "1a", 0.9241, 0.286, 0.8688], ["O", "1a", 0.9514, 0.3326, 0.4883]], "relaxed_in": "r²SCAN+U (U = 2.4 eV on Ni)", "before_relaxation": {"source": "a calculated one from the Alexandria database", "space_group": "P1", "cell": {"a": 5.357, "b": 5.54, "c": 8.008, "alpha": 87.98, "beta": 86.87, "gamma": 89.3}, "sites": [["Li", "1a", 0, 0, 0], ["Tl", "1a", 0.1258, 0.0605, 0.6666], ["Tl", "1a", 0.1792, 0.2011, 0.2284], ["Tl", "1a", 0.611, 0.6749, 0.1718], ["Tl", "1a", 0.6581, 0.5591, 0.686], ["Ni", "1a", 0.1287, 0.5901, 0.9321], ["Ni", "1a", 0.1463, 0.6274, 0.4447], ["Ni", "1a", 0.6095, 0.117, 0.9294], ["Ni", "1a", 0.6512, 0.1186, 0.4356], ["O", "1a", 0.019, 0.5716, 0.1693], ["O", "1a", 0.2524, 0.6588, 0.7006], ["O", "1a", 0.3336, 0.9209, 0.0116], ["O", "1a", 0.3407, 0.9164, 0.3922], ["O", "1a", 0.4179, 0.4101, 0.0006], ["O", "1a", 0.4428, 0.4341, 0.3789], ["O", "1a", 0.5251, 0.1647, 0.6878], ["O", "1a", 0.7585, 0.0666, 0.1797], ["O", "1a", 0.8269, 0.7862, 0.883], ["O", "1a", 0.8591, 0.825, 0.5083], ["O", "1a", 0.9224, 0.288, 0.865], ["O", "1a", 0.9509, 0.3345, 0.4883]]}}, "notes_on_the_results": {"notes": ["Through its 5 O, Li shares faces with 1 Tl and 2 Ni, edges with 2 Tl, and corners with 4 Tl and 4 Ni. Through its 7 to 8 O, each Tl shares faces with 0 to 1 Li and 1 to 2 Ni, edges with 0 to 1 Li, 3 Tl and 4 Ni, and corners with 0 to 2 Li, 4 to 6 Tl and 2 to 3 Ni. Through its 6 O, each Ni shares faces with 0 to 1 Li and 0 to 2 Tl, edges with 2 to 6 Tl, and corners with 1 Li, 2 to 4 Tl and 6 Ni (Ni–O–Ni 138 to 149°).", "No other structure of this formula was found to lie lower.", "Occupations of the d shells' natural orbitals, out of 1 for each spin, with U = 2.4 eV on Ni: Ni1, majority 1.00 × 2, 0.99, 0.96, 0.71 and minority 1.00, 0.99 × 2, 0.31, 0.20; Ni2, majority 1.00 × 2, 0.99, 0.98, 0.72 and minority 1.00 × 2, 0.99, 0.30, 0.18; Ni3, majority 1.00 × 2, 0.99, 0.97, 0.73 and minority 1.00, 0.99 × 2, 0.30, 0.20; Ni4, majority 1.00 × 3, 0.96 × 2 and minority 1.00, 0.99 × 2, 0.16, 0.15.", "The electrons with a U may settle in several states, and this is the lowest that a search found in this cell.", "The band gap is indirect, from a point near k = (0.39, −0.04, 0.02) to a point near k = (0.31, 0.46, −0.04). Both edges of the gap belong to the majority spin. The least direct gap within one spin lies at a point near k = (0.45, 0.45, 0.03). Here k is in the reciprocal axes of the conventional cell.", "Spin–orbit coupling changes the gap by at most a third, and on average narrows the direct gaps by under a third of the least one, so the bands are taken not to be inverted by it."]}, "run_times": {"relaxation_and_ground_state": ["The learned potential PET-OMat, first guess at the structure, which DFT may not use (21 atoms): 11 s on 4 vCPUs (AMD EPYC).", "Our DFT code, r²SCAN+U single point, 46 runs (spin-polarised): from 12 s (42 atoms, 30 k-points, light settings) to 99 s (42 atoms, 98 k-points) on 16 vCPUs, summing to 29 min.", "Our DFT code, r²SCAN+U single point, 3 runs (21 atoms, light settings): from 19 s (60 k-points) to 25 s (24 k-points, spin-polarised) on 4 vCPUs (Intel Xeon), summing to 64 s.", "Our DFT code, r²SCAN+U search for the lowest filling of the orbitals, 3 runs (21 atoms, 12 k-points, spin-polarised, light settings): 34 to 62 s each on 4 vCPUs (Intel Xeon), summing to 2.5 min.", "Our DFT code, r²SCAN+U relaxation, 4 runs (spin-polarised): from 77 s (42 atoms, 48 k-points, 8 steps) to 1.9 min (21 atoms, 90 k-points, 9 steps) on 16 vCPUs, summing to 6.5 min.", "Our DFT code, r²SCAN+U single point with band energies, 4 runs (21 atoms, spin-polarised): from 33 s (196 k-points, bands at 83 k-points) to 2.8 min (196 k-points, bands at 297 k-points) on 16 vCPUs, summing to 4.8 min.", "Our DFT code, r²SCAN+U+SOC single point with band energies, 2 runs (21 atoms, 60 k-points): 56 s (bands at 20 k-points) and 2.9 min (with a search for the band edges over many further k-points) on 16 vCPUs.", "Together these used 12 vCPU-hours."]}}